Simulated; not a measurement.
{"formula": "Rb3Cu2HgF9", "space_group": "C2", "property": "relaxed structure and formation energy", "method": {"name": "r²SCAN+U (U = 3 eV on Cu)", "program": "dft", "known_error": "On oxides, oxysalts and halides of mono- and divalent Cu in our tests, each left out of the fit of its elements' energies, it missed measured formation enthalpies by 0.02 eV per atom on average. Its competing phases and elements may have used any of our builds. Put on one zero, their energies agreed within 0.13 meV per atom in nine of ten, but about one magnetic run in fifty ended in another state."}, "notes": ["A learned potential took the relaxation's first steps, and DFT finished it. No distortion of lower symmetry was looked for, except any that an order of spins or orbitals brings, so the crystal may be unstable against one.", "The values with spin–orbit coupling rest on a further run, with no atom moved and the spins started along c. All the others leave it out.", "The hull is built from a list of measured and predicted phases of these elements, in the same method. Most of those were relaxed by a learned potential and then loosely by DFT, which in a few left the potential's cell as it was.", "The energies of the metals with a U, and of O₂, F₂ and Cl₂, each have a shift that is fitted to measured formation enthalpies.", "A label such as Rb1 counts that element's sites, in the structure's order.", "The formation energy is relative to bcc Rb, Cu's fitted energy, solid Hg and F₂'s fitted energy.", "Our list of phases has no other structure of this formula, so none was compared.", "Its gap is called direct or indirect in the zone of the magnetic cell, which is twice as large as the crystal's primitive cell and folds its bands.", "In our tests on five chlorides and bromides, the gap in r²SCAN with a U was up to 1.5 eV too narrow. We have tested no fluoride, whose gap may be several eV too narrow.", "r²SCAN+U can choose the wrong magnetic order, or give one to a crystal that really has none.", "With a U, an order of the d orbitals can distort a crystal far more than it really does."], "caution": "Some of these results are doubtful; see the notes after them.", "structure": {"cell": {"a": 10.263, "b": 6.065, "c": 7.396, "beta": 91.48}, "sites": [["Rb", "2a", 0, 0, 0], ["Rb", "4c", 0.1683, 0.4871, 0.6694], ["Cu", "4c", 0.162, 0.4937, 0.1552], ["Hg", "2b", 0, 0.9781, 0.5], ["F", "2a", 0, 0.5069, 0], ["F", "4c", 0.0823, 0.2367, 0.3223], ["F", "4c", 0.0871, 0.712, 0.3111], ["F", "4c", 0.1832, 0.9886, 0.6856], ["F", "4c", 0.2392, 0.2827, 0.0028]], "relaxed_in": "r²SCAN+U (U = 3 eV on Cu)", "before_relaxation": {"source": "a calculated one from the Alexandria database", "space_group": "P-3m1", "cell": {"a": 6.048, "c": 7.474}, "sites": [["Rb", "1a", 0, 0, 0], ["Rb", "2d", "1/3", "2/3", 0.3301], ["Cu", "2d", "1/3", "2/3", 0.8492], ["Hg", "1b", 0, 0, 0.5], ["F", "3e", 0.5, 0, 0], ["F", "6i", 0.1772, 0.8228, 0.6866]]}}, "values": {"formation_energy_eV_per_atom": -2.323, "energy_above_hull_meV_per_atom": 10, "band_gap_eV": 2.39, "gap_is_direct": false, "least_direct_gap_eV": 2.41, "density_g_per_cm3": 5.45, "volume_Å3_per_atom": 15.34, "magnetic_order": "antiferromagnetic", "kind_of_order_is_decided_in_this_method": true, "net_moment_μB_per_formula_unit": 0.0, "formation_energy_with_spin_orbit_eV_per_atom": -2.319, "band_gap_with_spin_orbit_eV": 2.36, "dimensions_of_bonding": 3, "is_polar": true, "nearest_neighbours_Å": {"Cu–F": 1.89, "Hg–F": 2.23, "Rb–F": 2.84}, "neighbours": {"Rb1": "12 F at 2.89 to 3.07 Å [RbF₁₂ cuboctahedron]", "Rb2": "12 F at 2.84 to 3.14 Å [RbF₁₂ cuboctahedron]", "Cu": "6 F at 1.89 to 2.35 Å [CuF₆ octahedron, uneven bonds]", "Hg": "6 F (2 at 2.23, 2 at 2.30 and 2 at 2.33 Å) [HgF₆ octahedron, angles 87 to 93°]", "F1": "2 Cu at 2.00 Å (175° apart) and 4 Rb (1 at 2.99, 2 at 3.03 and 1 at 3.07 Å)", "F2 and F4": "1 Cu at 1.95 to 2.16 Å, 1 Hg at 2.23 to 2.30 Å (Cu–F–Hg 179°) and 4 Rb at 2.89 to 3.09 Å", "F3": "1 Cu at 1.93 Å, 1 Hg at 2.33 Å (Cu–F–Hg 179°) and 4 Rb (1 at 2.96, 2 at 3.01 and 1 at 3.08 Å)", "F5": "2 Cu at 1.89 and 2.35 Å (173° apart) and 4 Rb at 2.84 to 3.14 Å"}, "shortest_distances_of_other_pairs_Å": {"Rb–Cu": 3.6, "Rb–Hg": 3.65, "Cu–Cu": 3.99}, "lowest_mixture_of_other_formulas": [{"formula": "RbCuF3", "space_group": "I4/mcm", "share_of_atoms": 0.667, "formation_energy_eV_per_atom": -2.406, "structure_is_from": "the Materials Project"}, {"formula": "RbHgF3", "space_group": "Pnma", "share_of_atoms": 0.333, "formation_energy_eV_per_atom": -2.187, "structure_is_by_analogy": true}], "energy_above_that_mixture_meV_per_atom": 10}, "notes_on_the_results": {"notes": ["The crystal's relaxation began in space group P-3m1 with 15 atoms in the primitive cell, and didn't keep that symmetry.", "Through its 6 F, Cu shares corners with 3 Cu (Cu–F–Cu 173 to 175°) and 3 Hg. Through its 6 F, Hg shares corners with 6 Cu. That count leaves out Rb.", "The RbHgF₃ in the mixture lies 11 meV per atom below a measured form, which is in space group Pm-3m (COD 1527534).", "Occupations of the d shells' natural orbitals, out of 1 for each spin, with U = 3 eV on Cu: Cu, majority 1.00 × 3, 0.99 × 2 and minority 1.00 × 3, 0.98, 0.22.", "The electrons with a U may settle in several states, and this is the lowest that a search found in this cell. The orbitals with a U have less symmetry than the starting structure, and the atoms were free to follow."]}, "run_times": {"relaxation_and_ground_state": ["The learned potential PET-MAD, first guess at the structure, which DFT may not use (15 atoms): 13 s on 4 vCPUs (Intel Xeon).", "r²SCAN+U single point (15 atoms, 4×4×4 k-mesh, spin-polarised): 36 s on 4 vCPUs (Intel Xeon).", "r²SCAN+U search for the lowest filling of the orbitals, 3 runs (spin-polarised, light settings): from 88 s (30 atoms, 8 k-points) to 3.9 min (15 atoms, 18 k-points) on 4 vCPUs (Intel Xeon), summing to 7.0 min.", "r²SCAN+U single point, 16 runs: from 17 s (15 atoms, 36 k-points, light settings) to 66 s (30 atoms, 16 k-points, spin-polarised, light settings) on 4 vCPUs (Intel Xeon), summing to 13 min.", "r²SCAN+U single point, 7 runs (spin-polarised): from 16 s (30 atoms, 18 k-points, light settings) to 2.2 min (30 atoms, 90 k-points) on 16 vCPUs (Intel Xeon), summing to 4.7 min.", "r²SCAN+U relaxation, 3 runs (spin-polarised): from 22 s (15 atoms, 36 k-points, 8 steps) to 1.9 min (30 atoms, 90 k-points, 6 steps) on 16 vCPUs (Intel Xeon), summing to 3.2 min.", "r²SCAN+U single point with band energies, 3 runs (30 atoms, spin-polarised): from 47 s (18 k-points, bands at 13 k-points) to 2.2 min (90 k-points, bands at 73 k-points) on 16 vCPUs (Intel Xeon), summing to 4.4 min.", "r²SCAN+U+SOC single point with band energies (30 atoms, 18 k-points, bands at 13 k-points): 2.2 min on 16 vCPUs (Intel Xeon).", "Together these used 5.2 vCPU-hours."]}}